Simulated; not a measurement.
{"title": "A matched pair for the selective deposition of TiO₂: TiCl₄, with aniline as the inhibitor, on TiN(100) and on TiO₂", "precursor": "TiCl₄ [titanium tetrachloride]", "inhibitor": "aniline", "co-reactant": "H₂O [water]", "series": ["Selective deposition: TiCl₄ [titanium tetrachloride], after each inhibitor, on two surfaces. The first is bare TiN(100), and the second is amorphous TiO₂ with 4.1 OH per nm²"], "method": "Plane-wave PAW DFT, on periodic slabs. Learned potentials quenched any glass and proposed the poses and paths, and r²SCAN+rVV10 refined the lowest, so it gives the structures, bond lengths and charges. The other functionals' energies are single points on those structures, with hybrids only where the slab has a gap. A lower pose or path may exist, and only a few sorts of first reaction were searched. On a layer those were up to three sorts at what is left of the surface, and one attack on the inhibitor.", "known_errors": "Such calculations failed our test of whether they predict a measured selectivity. A kinetic rule, which we fixed beforehand, turned their energies into a call of growth on one surface, on the other, or with no selectivity. It was right for 22 of 50 published cases (44%), where always saying “no selectivity” is right for 25. Of the 25 selective cases it got 6 and had 3 backwards, and it called 9 of the other 25 selective. Where all the functionals agreed it was right for 19 of 38. On 24 further cases it got 11, as does that same guess. This tests the slabs, the energies and that rule together, and says nothing of any one energy's accuracy. The simpler comparisons of rates that are given here weren't tested themselves, and neither they nor the methods' agreement should be read as a forecast of whether or where a film grows. Each surface is one small, ideal patch, which is taken to stay as it is. A rate is that of the most reactive site that was found, however scarce, so a face with few such sites can seem as reactive as one with many. Steps, grain boundaries, dirt, later reactions, the precursor's decomposition in the gas and the growth of nuclei are left out, so a ratio of first steps' rates isn't a film's selectivity. This method's transition states missed our check against measurements: r²SCAN+rVV10 put 18 of 19, mostly of small molecules on silicon and metals, lower against the gas than experiments do, and was off by 0.38 eV on average (76% of their mean size, or 3.7 decades in a rate at 250 °C), and rev-vdW-DF2 by 0.30 eV (59%). A second check judged r²SCAN+rVV10's mean errors by pass marks that we fixed beforehand. Its measurements are mostly of small molecules, and its desorptions mostly of weakly bound ones, near 200 K. The 55 free-energy barriers to desorption from metals were 22% off, mostly too high, which passes, but is no better than guessing one value for all (rev-vdW-DF2 was 30% off, mostly too low, and misses). Without Au and Ag r²SCAN+rVV10's error is 32%, which would miss. The 31 on bare oxides and graphite were 18% off, which passes (rev-vdW-DF2 was 29% off, and misses). The 20 prefactors of desorption were 1.5 decades off, mostly too high, which only just passes, but is no better than guessing one value for all. The 16 free-energy barriers to a first reaction on metals were 26% off, mostly too low, which misses (rev-vdW-DF2 was 26% off, mostly too low, and misses). The 14 free-energy barriers to a layer's decomposition on metals were 51% off, mostly too high, which misses, and is no better than guessing one value for all (rev-vdW-DF2 was 50% off, and misses). The worst was four times too high, in a perfect layer that left its fragments no free site, and 3 more layers gave no value. The 10 chances that a precursor reacts at a collision were 4.2 decades off, too high in 8, which misses, and is no better than guessing one value for all (rev-vdW-DF2 was 4.0 decades off, too high in 8, and misses). About half of those references are our estimates from the dose that saturates a face, whereas the calculation is for its best site. The 12 chances that H₂ or CH₄ reacts at a collision with a metal were 1.6 decades off, too high in 12, which passes (rev-vdW-DF2 was 1.0 decades off, too high in 10, and passes). The 43 full layers' densities were 27% off, which misses. On metals the outcome was right for 42 of 43 molecules that react on heating, and 18 of 27 that leave whole, which misses. Another 5 of its slowest cases hadn't ended. No rate was checked for a precursor of Mo, Ru or Hf, on a native oxide, or for any precursor on a layer. ", "definitions": "Energies are electronic ones, in eV, with no zero-point term. A binding energy, a top and a reaction energy count from the surface and the molecule apart, and are negative where they lie lower. A reaction's top is its highest saddle, or what stands in for one, and its products may lie higher still. Its barrier is that top above the whole molecule's bound state, as it's given. No barrier was searched between that state and the gas or a path's start, so the desorption barrier is taken as the binding's size. A reaction's values are those of the site where its path was followed, and its product may lie lower at another. A table of the fastest reaction's rates takes each method's own fastest at each temperature. But on a layer each reaction's way in from the gas was followed too, and gives the top where it's the harder step. A layer's loss counts from the intact layer, with any co-reactant apart. It's that of one of the better-held molecules, so a weaker one may go sooner, and the last ones later. A method that has no value for it is given r²SCAN+rVV10's in the fates. Those and the uptakes are a freshly dosed layer's, before any co-reactant. A star marks what is bound to the surface, and ·H a molecule or ligand that has taken up a hydrogen.", "rates": {"about": "Rates are by transition-state theory, from each named method's energies on r²SCAN+rVV10's structures, with a value for each temperature. The spread is the range of the methods' logarithms. rev-vdW-DF2 and optB88-vdW are close kin, so their agreement shows little. Gases are ideal, with their translation, rigid rotation, symmetry number and spin. Calculated vibrations are r²SCAN+rVV10's harmonic ones, of the whole molecule and of the surface's light atoms that it engages. A small imaginary one counts as real, and any under 50 cm⁻¹ is raised to that. Vibrations from the clean face are r²SCAN+rVV10's harmonic ones for the same sort of state without the inhibitor, so they leave out any entropy that crowding takes. Estimated vibrations come from a rule of ours, which turns a gas's rigid motions into soft vibrations and is fitted to calculated ones, so their prefactors are only typical ones. On 919 calculated states, most of them outside that fit, it misses the free energy's thermal part by 12% on average (about 13-fold in a rate at 280 °C), and by far more with bulky ligands, so it's shifted to match a like calculated state where there is one. Every site is taken to cover 0.2 nm², to match the calculated one, to ignore its neighbours and to trap each molecule that strikes it while it's empty. Desorption follows from that by detailed balance. “At once” marks a constant over kT/h, about 10¹³ s⁻¹, where this theory fails and no spread is given. A reaction's rate is how fast an unreacted site is converted for good, if that were its only reaction. A product can fall back until its by-product leaves, or until a further step uses it up, which is assumed to take a second. Only the time that a site spends unreacted is counted, so a rate can exceed that step's. A layer's group that leaves as a molecule counts as lost only once it's in the gas. An H atom that splits off an arriving molecule on a metal is assumed not to return. The rate includes the wait for a molecule, so it can't exceed the collisions, and methods that all reach that limit may still differ on the barrier. Tunnelling, other conformers and a weakly bound molecule's free gliding are left out, so the spread isn't the whole error. These are single steps on an ideal face, and not rates of growth.", "celsius": [150, 250, 350], "pressures_Pa": {"precursor": 10, "inhibitor": 100, "co-reactant": 100}}, "surfaces": {"TiN(100)": {"is": "bare TiN(100)", "work_function_eV": {"r²SCAN+rVV10": 2.79}}, "TiO₂": {"is": "amorphous TiO₂ with 4.1 OH per nm²", "note": "This is one patch of 1.5 nm² of one glass, whose sites differ from each other and from other patches'. It has a hollow about 5 Å deep.", "slab's_band_edges_from_the_vacuum_eV": {"r²SCAN+rVV10": {"highest_filled": -7.82, "lowest_empty": -4.6}, "HSE06-D3(BJ)": {"highest_filled": -8.55, "lowest_empty": -4.15}}}}, "precursor_on_the_clean_surfaces": {"TiN(100)": {"cell": "1.16 nm², 104 atoms before the gas, 3×3 k-points and 510 eV", "whole_molecule": {"held_by": "1 bond between its Ti and the face's N and 4 bonds between its Cl and the face's Ti", "shortest_distances_Å": {"its Ti to the face's N": 1.95, "its Cl to the face's Ti": 2.5}, "its_most_stretched_bond": "Ti–Cl, by 10%", "bader_charge_of_the_bound_molecule_e": -0.97, "binding_energy_eV": {"r²SCAN+rVV10": -4.39, "rev-vdW-DF2": -3.84, "optB88-vdW": -4.01, "spread": "0.55 eV (13%)"}, "vibrations": "calculated", "desorption": {"log10_prefactor_per_second_at_250_C": 18.5, "log10_rate_constant_per_second": {"r²SCAN+rVV10": [-32.5, -22.7, -16.1], "rev-vdW-DF2": [-25.9, -17.4, -11.7], "optB88-vdW": [-27.9, -19.0, -13.0], "spread": [6.6, 5.3]}}}, "fastest_reaction_by_r²SCAN+rVV10_at_250_C": {"equation": "TiCl₄ → TiCl₃* + Cl*", "doubts": ["Some of these results are doubtful; see the notes after them."], "sort": "scission of its Ti–Cl bond", "lengths_at_its_top_Å": {"Ti–Cl, parting": 3.87}, "bader_charge_of_the_gas's_atoms_at_its_end_e": -1.14, "reaction_energy_eV": {"r²SCAN+rVV10": -3.37, "rev-vdW-DF2": -2.76, "optB88-vdW": -2.97, "spread": "0.61 eV (18%)"}, "vibrations": "calculated", "log10_prefactor_per_second_at_250_C": 13.4, "notes_on_the_results": {"doubts": ["By r²SCAN+rVV10 at 250 °C its product mostly falls back, so its rate rests on the assumed further step, and would be higher if that is quicker."]}}}, "TiO₂": {"cell": "1.46 nm², 117 atoms before the gas, 1×1 k-points and 540 eV", "doubts": ["Some of these results are doubtful; see the notes after them."], "whole_molecule": {"held_by": "2 bonds between its Ti and the face's O and 1 bond between its Cl and the face's Ti", "shortest_distances_Å": {"its Ti to the face's O": 2.02, "its Cl to the face's Ti": 2.48}, "its_most_stretched_bond": "Ti–Cl, by 22%", "bader_charge_of_the_bound_molecule_e": -0.09, "binding_energy_eV": {"r²SCAN+rVV10": -1.56, "rev-vdW-DF2": -1.23, "optB88-vdW": -1.43, "HSE06-D3(BJ)": -1.8, "ωB97M-V": -1.59, "spread": "0.57 eV (37%)"}, "vibrations": "calculated", "desorption": {"log10_prefactor_per_second_at_250_C": 17.6, "log10_rate_constant_per_second": {"r²SCAN+rVV10": [0.4, 3.7, 6.0], "rev-vdW-DF2": [7.0, 8.7], "optB88-vdW": [2.0, 5.0, 7.0], "HSE06-D3(BJ)": [-2.4, 1.4, 4.0], "ωB97M-V": [0.1, 5.7]}}}, "fastest_reaction_by_r²SCAN+rVV10_at_250_C": {"equation": "O–H* + TiCl₄ → O–TiCl₃* + HCl", "doubts": ["Some of these results are doubtful; see the notes after them."], "sort": "exchange of its Cl with the face's O–H", "lengths_at_its_top_Å": {"O–H, parting": 1.33, "H–Cl, forming": 1.46, "Ti–O, forming": 1.98}, "reaction_energy_with_the_by_product_in_the_gas_eV": {"r²SCAN+rVV10": -0.79, "rev-vdW-DF2": -0.64, "optB88-vdW": -0.76, "HSE06-D3(BJ)": -1.06, "ωB97M-V": -0.86, "spread": "0.42 eV (53%)"}, "desorption_barrier_of_the_by_product_eV": {"r²SCAN+rVV10": 0.48, "rev-vdW-DF2": 0.38, "optB88-vdW": 0.49, "HSE06-D3(BJ)": 0.46, "ωB97M-V": 0.47, "spread": "0.11 eV (23%)"}, "vibrations": "calculated", "log10_prefactor_per_second_at_250_C": 13.1, "notes_on_the_results": {"doubts": ["One of its bonds parts where no saddle was located, so its saddle is that of another stage."]}}, "other_reactions": [{"equation": "TiCl₄ → TiCl₃* + Cl*", "r²SCAN+rVV10": {"reaction_energy_eV": -1.22}, "notes_on_the_results": {"doubts": ["At 250 °C its product mostly falls back."]}}], "notes_on_the_results": {"doubts": ["The bound molecule has a bond far longer than in the gas (Ti–Cl, by 22%), so it's only loosely called whole."]}}}, "inhibitor_on_the_clean_surfaces": {"TiN(100)": {"cell": "1.16 nm², 104 atoms before the gas, 3×3 k-points and 510 eV", "whole_molecule": {"held_by": "1 bond between its N and the face's Ti", "shortest_distances_Å": {"its N to the face's Ti": 2.37}, "bader_charge_of_the_bound_molecule_e": -0.05, "binding_energy_eV": {"r²SCAN+rVV10": -1.35, "rev-vdW-DF2": -1.16, "optB88-vdW": -1.31, "spread": "0.19 eV (14%)"}, "vibrations": "calculated", "desorption": {"log10_prefactor_per_second_at_250_C": 17.6, "log10_rate_constant_per_second": {"r²SCAN+rVV10": [2.8, 5.7, 7.6], "rev-vdW-DF2": [5.0, 7.5, 9.1], "optB88-vdW": [3.2, 6.0]}}}, "fastest_reaction_by_r²SCAN+rVV10_at_250_C": {"equation": "aniline → NHPh* + H*, by N–H scission, with the H going to the face's N", "doubts": ["Some of these results are doubtful; see the notes after them."], "sort": "scission of its N–H bond at the face's N", "lengths_at_its_top_Å": {"N–H, parting": 1.37, "H–N, forming": 1.25}, "bader_charge_of_the_gas's_atoms_at_its_end_e": -0.31, "reaction_energy_eV": {"r²SCAN+rVV10": -0.71, "rev-vdW-DF2": -0.42, "optB88-vdW": -0.57, "spread": "0.29 eV (41%)"}, "vibrations": "calculated and estimated", "log10_prefactor_per_second_at_250_C": 12.7, "notes_on_the_results": {"doubts": ["By r²SCAN+rVV10 at 250 °C its H could return within a second, so its rate holds only if that H is carried off."]}}, "other_reactions": [{"equation": "aniline → C₆H₆N* + H*, by C–H scission, on the face's metal atoms", "doubts": ["Some of these results are doubtful; see the notes after them."], "r²SCAN+rVV10": {"reaction_energy_eV": -0.55}, "notes_on_the_results": {"doubts": ["Its reaction energy is that of a lower form of the product, to which no way was calculated."]}}, {"equation": "aniline → C₆H₆N* + H*, by C–H scission, with the H going to the face's N", "r²SCAN+rVV10": {"reaction_energy_eV": -0.03}, "notes_on_the_results": {"doubts": ["At 250 °C its product mostly falls back."]}}]}, "TiO₂": {"cell": "1.46 nm², 117 atoms before the gas, 1×1 k-points and 540 eV", "whole_molecule": {"held_by": "1 bond between its N and the face's Ti", "shortest_distances_Å": {"its N to the face's Ti": 2.33}, "bader_charge_of_the_bound_molecule_e": 0.12, "binding_energy_eV": {"r²SCAN+rVV10": -1.3, "rev-vdW-DF2": -1.12, "optB88-vdW": -1.36, "HSE06-D3(BJ)": -1.45, "ωB97M-V": -1.37, "spread": "0.33 eV (25%)"}, "vibrations": "calculated", "desorption": {"log10_rate_constant_per_second": {"r²SCAN+rVV10": [6.6, 8.4], "rev-vdW-DF2": [6.1, 8.4, 9.9], "optB88-vdW": [3.3, 6.1, 8.0], "HSE06-D3(BJ)": [2.2, 5.2, 7.2], "ωB97M-V": [5.9, 7.8]}}}, "fastest_reaction_by_r²SCAN+rVV10_at_250_C": {"equation": "OH* + aniline → NHPh* + H₂O", "sort": "condensation of its N–H with the face's O–H group", "lengths_at_its_top_Å": {"N–H, parting": 1.33, "H–O, forming": 1.2, "Ti–N, forming": 2.13}, "reaction_energy_with_the_by_product_in_the_gas_eV": {"r²SCAN+rVV10": 0.05, "rev-vdW-DF2": 0.08, "optB88-vdW": -0.09, "HSE06-D3(BJ)": -0.19, "ωB97M-V": 0.05, "spread": "0.27 eV"}, "desorption_barrier_of_the_by_product_eV": {"r²SCAN+rVV10": 0.86, "rev-vdW-DF2": 0.71, "optB88-vdW": 0.77, "HSE06-D3(BJ)": 0.79, "ωB97M-V": 0.84, "spread": "0.15 eV (17%)"}, "vibrations": "calculated", "log10_prefactor_per_second_at_250_C": 12.6}, "other_reactions": [{"equation": "aniline → aniline*, which only swaps a proton with the face", "doubts": ["Some of these results are doubtful; see the notes after them."], "r²SCAN+rVV10": {"reaction_energy_eV": -1.22}, "notes_on_the_results": {"doubts": ["At 250 °C its product mostly falls back.", "Its saddle is very loose, or another motion's.", "Bonds other than its own changed too, and the energies include that.", "Its product is the whole molecule again, so its energy is no scission's, and its rate is only that of the swap."]}}]}}, "inhibitor_layers": {"TiN(100)": {"form": "a layer of C₆H₆N from aniline, held by N–Ti bonds (aniline → C₆H₆N* + ½ H₂)", "doubts": ["Some of these results are doubtful; see the notes after them."], "molecules_in_the_cell": 8, "height_Å": 6.5, "bonds_to_the_face": {"N–Ti": {"for_each_molecule": 1.0, "mean_Å": 1.97}}, "share_of_the_face_hidden_from_above": 0.92, "widest_opening_from_above_Å": 0.9, "widest_opening_with_one_missing_Å": 2.0, "energy_of_adding_the_first_eV": {"r²SCAN+rVV10": -1.27, "rev-vdW-DF2": -0.99, "optB88-vdW": -1.19, "spread": "0.28 eV (22%)"}, "loss_by_H₂O": {"equation": "C₆H₆N* + H₂O → aniline + OH*", "note": "In r²SCAN+rVV10 its top is crossed far faster than this, and the rate is set by the escape of what leaves.", "reaction_energy_with_the_by_product_adsorbed_eV": {"r²SCAN+rVV10": -1.43, "rev-vdW-DF2": -1.23, "optB88-vdW": -1.3, "spread": "0.20 eV (14%)"}, "reaction_energy_with_the_by_product_in_the_gas_eV": {"r²SCAN+rVV10": 0.3, "rev-vdW-DF2": 0.34, "optB88-vdW": 0.52, "spread": "0.22 eV (73%)"}, "the_same_with_the_product_settled_to_a_lower_form_which_the_rates_do_not_use_eV": {"r²SCAN+rVV10": 0.02, "rev-vdW-DF2": 0.1, "optB88-vdW": 0.26, "spread": "0.24 eV"}, "vibrations": "calculated"}, "notes_on_the_results": {"doubts": ["The program warned of the cell with 4 molecules (density in vacuum).", "The program warned of the cell with 5 molecules (density in vacuum).", "The program warned of the cell with 6 molecules (density in vacuum).", "The program warned of the cell with 7 molecules (density in vacuum).", "The program warned of the cell with 8 molecules (density in vacuum).", "The program warned of the cell with 9 molecules (density in vacuum).", "The program warned of the layer with a hole (density in vacuum)."]}}, "TiO₂": {"form": "a layer of C₆H₆N from aniline, held by N–Ti bonds, in place of some of the face's OH (aniline + OH* → C₆H₆N* + H₂O)", "molecules_in_the_cell": 4, "molecules_per_nm2": 2.7, "height_Å": 3.8, "bonds_to_the_face": {"N–Ti": {"for_each_molecule": 1.2, "mean_Å": 2.01}}, "hydrogen_bonds": {"its N–H to the face's O": {"for_each_molecule": 0.2}}, "share_of_the_face_hidden_from_above": 0.73, "widest_opening_with_one_missing_Å": 6.5, "face's_protons_left_in_the_cell": {"O–H": 2}, "energy_of_adding_the_first_eV": {"r²SCAN+rVV10": 0.05, "rev-vdW-DF2": 0.08, "optB88-vdW": -0.09, "HSE06-D3(BJ)": -0.2, "spread": "0.28 eV"}, "loss_by_heat": {"equation": "C₆H₆N* + H* → aniline", "doubts": ["The step C₆H₆N* + H* → aniline uses up a cell's 2 remaining acidic H, so by itself it can take at most 2 of its 4 molecules, and only thins the layer.", "Some of these results are doubtful; see the notes after them."], "note": "In r²SCAN+rVV10 its top is crossed far faster than this, and the rate is set by the escape of what leaves.", "reaction_energy_with_the_by_product_adsorbed_eV": {"r²SCAN+rVV10": -0.29, "rev-vdW-DF2": -0.25, "optB88-vdW": -0.29, "HSE06-D3(BJ)": -0.29, "spread": "0.04 eV (14%)"}, "reaction_energy_with_the_by_product_in_the_gas_eV": {"r²SCAN+rVV10": 1.14, "rev-vdW-DF2": 0.97, "optB88-vdW": 1.19, "HSE06-D3(BJ)": 1.33, "spread": "0.36 eV (32%)"}, "vibrations": "calculated", "log10_rate_per_molecule_per_second": {"r²SCAN+rVV10": [2.7, 5.7, 7.6], "rev-vdW-DF2": [5.3, 7.7, 9.1], "optB88-vdW": [2.2, 5.2, 7.3], "HSE06-D3(BJ)": [0.4, 3.8, 6.1], "spread": [4.9, 3.0]}, "notes_on_the_results": {"doubts": ["The layer is crowded, in that its weakest molecule gains 0.3 eV less than a lone one in r²SCAN+rVV10. Any one molecule's loss can relieve that, so a fast loss may only thin the layer."]}}, "loss_by_H₂O": {"equation": "C₆H₆N* + H₂O → aniline + OH*", "doubts": ["Some of these results are doubtful; see the notes after them."], "reaction_energy_with_the_by_product_in_the_gas_eV": {"r²SCAN+rVV10": -0.15, "rev-vdW-DF2": -0.18, "optB88-vdW": -0.06, "HSE06-D3(BJ)": 0.0, "spread": "0.18 eV (120%)"}, "vibrations": "calculated", "notes_on_the_results": {"doubts": ["Another proposed path, which might be lower, came to nothing in DFT.", "The layer is crowded, in that its weakest molecule gains 0.3 eV less than a lone one in r²SCAN+rVV10. Any one molecule's loss can relieve that, so a fast loss may only thin the layer."]}}, "notes_on_the_results": {"doubts": ["At 200 °C, with the inhibitor at 100 Pa and what it gives off at 0.1 Pa, this layer's free energy is about 0.9 eV a cell above that of a layer of 1 molecule, by r²SCAN+rVV10 and a lone molecule's thermal terms. So it would fill only with more of the inhibitor, or less of that gas."]}}}, "precursor_on_a_full_layer": {"TiN(100)": {"cell": "1.78 nm², with 264 atoms in the slab and its layer, 2×2 k-points and a cutoff of 510 eV", "not_searched": ["The products of scission of its Ti–Cl bond didn't keep their bonds as DFT relaxed them."], "whole_molecule": {"held_by": "no bond or hydrogen bond, going by distances", "shortest_distances_Å": {"its Cl to an inhibitor's H": 2.89}, "bader_charge_of_the_bound_molecule_e": -0.25, "binding_energy_eV": {"r²SCAN+rVV10": -0.43, "rev-vdW-DF2": -0.37, "optB88-vdW": -0.53, "spread": "0.16 eV (37%)"}, "vibrations": "estimated", "desorption": {"log10_rate_constant_per_second": {"r²SCAN+rVV10": [12.3, "at once", "at once"], "rev-vdW-DF2": ["at once", "at once", "at once"], "optB88-vdW": [11.2, 12.2, 12.8]}}}}, "TiO₂": {"note": "These take the layer as given, though r²SCAN+rVV10 doesn't show it to stay at 150 or 250 or 350 °C.", "cell": "1.46 nm², with 161 atoms in the slab and its layer, 1×1 k-points and a cutoff of 540 eV", "not_searched": ["The clean face's reaction TiCl₄ → TiCl₃* + Cl* wasn't searched here."], "whole_molecule": {"held_by": "bonding of its Ti to the face's O, bonding of its Ti to an inhibitor's N and bonding of its Cl to the face's Ti", "shortest_distances_Å": {"its Cl to the face's Ti": 2.55, "its Ti to an inhibitor's N": 2.18, "its Ti to the face's O": 2.02}, "height_of_its_Ti_above_the_undisturbed_layer's_highest_heavy_atom_Å": -2.9, "bader_charge_of_the_bound_molecule_e": -0.21, "binding_energy_eV": {"r²SCAN+rVV10": -1.87, "rev-vdW-DF2": -1.57, "optB88-vdW": -1.92, "HSE06-D3(BJ)": -2.25, "spread": "0.68 eV (36%)"}, "vibrations": "estimated", "desorption": {"log10_prefactor_per_second_at_250_C": 16.3, "log10_rate_constant_per_second": {"r²SCAN+rVV10": [-5.4, -1.3], "rev-vdW-DF2": [4.0], "optB88-vdW": [-6.0, -1.7, 1.2], "HSE06-D3(BJ)": [-9.9, -4.9, -1.5]}}}, "fastest_reaction_by_r²SCAN+rVV10_at_250_C": {"sort": "exchange of its Cl with the face's O–H", "lengths_at_its_top_Å": {"O–H, parting": 2.23, "H–Cl, forming": 1.3, "Ti–O, forming": 1.95}, "reaction_energy_with_the_by_product_in_the_gas_eV": {"r²SCAN+rVV10": -0.7, "rev-vdW-DF2": -0.6, "optB88-vdW": -0.84, "HSE06-D3(BJ)": -1.11, "spread": "0.51 eV (73%)"}, "desorption_barrier_of_the_by_product_eV": {"r²SCAN+rVV10": 0.33, "rev-vdW-DF2": 0.25, "optB88-vdW": 0.38, "HSE06-D3(BJ)": 0.3, "spread": "0.13 eV (39%)"}, "vibrations": "calculated and from the clean face and estimated", "log10_prefactor_per_second_at_250_C": 13.1}}}, "precursor_on_a_layer_with_one_molecule_missing": {"TiN(100)": {"cell": "1.78 nm², with 251 atoms in the slab and its layer, 2×2 k-points and a cutoff of 510 eV", "not_searched": ["The products of scission of its Ti–Cl bond didn't keep their bonds as DFT relaxed them."], "whole_molecule": {"held_by": "bonding of its Ti to the face's N, bonding of its Cl to the face's Ti, bonding of its Ti to an inhibitor's N and hydrogen bonding of its Cl to an inhibitor's H", "shortest_distances_Å": {"its Cl to the face's Ti": 2.39, "its Ti to the face's N": 2.11}, "height_of_its_Ti_above_the_undisturbed_layer's_highest_heavy_atom_Å": -3.4, "bader_charge_of_the_bound_molecule_e": -0.61, "binding_energy_eV": {"r²SCAN+rVV10": -2.74, "rev-vdW-DF2": -2.37, "optB88-vdW": -2.59, "spread": "0.37 eV (14%)"}, "vibrations": "estimated", "desorption": {"log10_prefactor_per_second_at_250_C": 18.2, "log10_rate_constant_per_second": {"r²SCAN+rVV10": [-13.8, -7.6], "rev-vdW-DF2": [-9.3, -4.1, -0.5], "optB88-vdW": [-6.2, -2.3]}}}}, "TiO₂": {"note": "These take the layer as given, though r²SCAN+rVV10 doesn't show it to stay at 150 or 250 or 350 °C.", "cell": "1.46 nm², with 150 atoms in the slab and its layer, 1×1 k-points and a cutoff of 540 eV", "not_searched": ["The clean face's reaction TiCl₄ → TiCl₃* + Cl* wasn't searched here."], "whole_molecule": {"held_by": "bonding of its Ti to the face's O, bonding of its Ti to an inhibitor's N and bonding of its Cl to the face's Ti", "shortest_distances_Å": {"its Cl to the face's Ti": 2.56, "its Ti to an inhibitor's N": 2.18, "its Ti to the face's O": 2.03}, "height_of_its_Ti_above_the_undisturbed_layer's_highest_heavy_atom_Å": -2.6, "bader_charge_of_the_bound_molecule_e": -0.19, "binding_energy_eV": {"r²SCAN+rVV10": -1.94, "rev-vdW-DF2": -1.63, "optB88-vdW": -1.97, "HSE06-D3(BJ)": -2.31, "spread": "0.68 eV (35%)"}, "vibrations": "estimated", "desorption": {"log10_prefactor_per_second_at_250_C": 16.9, "log10_rate_constant_per_second": {"r²SCAN+rVV10": [-6.7, -2.1, 0.9], "rev-vdW-DF2": [-2.9, 0.9, 3.4], "optB88-vdW": [-6.9, -2.4, 0.7], "HSE06-D3(BJ)": [-11.0, -5.6, -2.0], "spread": [8.1, 6.5, 5.4]}}}, "fastest_reaction_by_r²SCAN+rVV10_at_250_C": {"doubts": ["Some of these results are doubtful; see the notes after them."], "sort": "exchange of its Cl with the face's O–H", "lengths_at_its_top_Å": {"O–H, parting": 1.21, "H–Cl, forming": 1.55, "Ti–O, forming": 2.04}, "reaction_energy_with_the_by_product_in_the_gas_eV": {"r²SCAN+rVV10": -0.77, "rev-vdW-DF2": -0.7, "optB88-vdW": -0.86, "HSE06-D3(BJ)": -1.05, "spread": "0.35 eV (45%)"}, "desorption_barrier_of_the_by_product_eV": {"r²SCAN+rVV10": 0.37, "rev-vdW-DF2": 0.33, "optB88-vdW": 0.41, "HSE06-D3(BJ)": 0.39, "spread": "0.08 eV (22%)"}, "vibrations": "calculated and from the clean face and estimated", "log10_prefactor_per_second_at_250_C": 13.1, "notes_on_the_results": {"doubts": ["Other bonds changed too, or an inhibitor was pushed up, and the energies include that."]}}}}, "comparison": {"about": "These are calculated steps on ideal slabs, and no forecast of whether or where a film grows, even where the methods agree. A rule that we built on such steps called 22 of 50 published cases of selective deposition rightly (44%), where always saying “no selectivity” gets 25. What follows comes from the same states as the rates above. The precursor's uptake is how often an empty site gains it for at least a second. Where the bound molecule stays that long, every collision is assumed to count, less any that a calculated saddle before that state turns back. Otherwise it's the collisions times the chance of its likeliest reaction that leaves its central atom there. It has a range where a product can fall back or carry that atom off, or where the whole molecule, if it ignored its neighbours, would fill most sites but leaves within a second, as the further step that uses that state up takes a second or no time. Where r²SCAN+rVV10 has a by-product leave within that second, its calculated exit is the further step, and gives no range. By our own criterion the inhibitor stays where a lone molecule takes the layer's form within 100 s at 100 Pa, and then can't return to the gas within a second. A form that loses an H to a metal, or an acidic one to a bare metallic nitride's N or a metal's adsorbed O (whose hop to the metal is assumed), stays instead unless it's over 0.2 eV uphill in free energy, with that H adsorbed or gone as H₂ at 0.1 Pa, and always where we lack the H's energy. The layer is then taken to be complete, unless heat removes one of its molecules, or takes one over the top of a scission on a metal (other than a β hydrogen's), within a second, which may only thin it, and the precursor then has no rate. Nor has it where a form that wouldn't last crosses such a top, or loses one of two fragments other than H, sooner than it returns to the gas. Otherwise, where no form stays the surface is taken to be clean, though a few molecules may still break there, and where only another form does, whose layer wasn't calculated, the precursor has no rate. A layer is full by our own cut-off on what a further molecule gains, and a missing molecule's site is as it was before the inhibitor came. Further bonds, cross-links and reactions of a molecule's leftover ligands are left out, and only a few sorts of loss were searched. A form that has given off a by-product is assumed not to return, though on a hydroxylated oxide it might, by taking a neighbouring OH's proton.", "the_inhibitor's_fate": {"TiN(100)": {"note": "These leave out its decomposition, which has no calculated rate.", "r²SCAN+rVV10": ["stays unless it decomposes", "stays unless it decomposes", "stays unless it decomposes"], "rev-vdW-DF2": ["stays unless it decomposes", "stays unless it decomposes", "stays unless it decomposes"], "optB88-vdW": ["stays unless it decomposes", "stays unless it decomposes", "stays unless it decomposes"]}, "TiO₂": {"r²SCAN+rVV10": ["is thinned by heat", "is thinned by heat", "is thinned by heat"], "rev-vdW-DF2": ["is thinned by heat", "is thinned by heat", "is thinned by heat"], "optB88-vdW": ["is thinned by heat", "is thinned by heat", "is thinned by heat"], "HSE06-D3(BJ)": ["is thinned by heat", "is thinned by heat", "is thinned by heat"], "ωB97M-V": ["is thinned by heat", "is thinned by heat", "is thinned by heat"]}}, "log10_of_the_precursor's_uptake_on_TiN(100)_over_that_on_TiO₂": {"without the inhibitor": {"r²SCAN+rVV10": [0.0, 0.0, 0.0], "rev-vdW-DF2": [0.0, 0.0, 0.0], "optB88-vdW": [0.0, 0.0, 0.0], "spread": [0.0, 0.0, 0.0]}}, "at_250_C": {"without the inhibitor": "By r²SCAN+rVV10, on TiN(100) the precursor binds by 4.4 eV and stays, and is assumed to be taken up at every collision, which is an upper limit, as any barrier on its way in is left out. On TiO₂ the precursor is taken up by reacting (O–H* + TiCl₄ → O–TiCl₃* + HCl), at about 10^4 s⁻¹. On TiO₂ part of that reaction's way has no calculated top, so the rate may be too high. Its calculated uptake is within tenfold on the two by all 3 methods. It's over 1 s⁻¹ on both by all 3 methods."}}}